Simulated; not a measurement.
{"formula": "BaLa2Mg", "space_group": "P4mm", "property": "Bader charges", "method": {"name": "r²SCAN, with Bader's analysis of the density", "program": "our DFT code", "known_error": "In our tests on over 100 crystals, our DFT code's and VASP's mean charges of an element differed by 0.01 e in the median, and by about 0.3 e at most, in perchlorates, where our DFT code's match a calculation with all the electrons."}, "notes": ["Sites are numbered by element in the order of the structure's list, and are given only where an element's atoms differ by 0.05 e or more.", "A Bader charge is not an oxidation state: in a salt it's usually smaller, and in an alloy it also counts how the atoms share the space.", "Our own script averages the atoms' charges, and gives any maximum of the density on a bond between two like atoms of a non-metal or metalloid to those atoms.", "The remaining notes are on the crystal's structure and ground state.", "r²SCAN can give a metal moments that are too large, or that the real one lacks, and can choose the wrong order."], "caution": "Some of these results are doubtful; see the notes after them.", "structure": {"cell": {"a": 4.007, "c": 10.041}, "sites": [["Ba", "1a", 0, 0, 0], ["La", "1a", 0, 0, 0.4379], ["La", "1b", 0.5, 0.5, 0.6688], ["Mg", "1b", 0.5, 0.5, 0.2461]], "relaxed_in": "r²SCAN", "starting_structure": "a calculated one from the Alexandria database"}, "values": {"mean_charges_e": null}, "ground_state": {"method": "r²SCAN", "program": "our DFT code", "energy_above_hull_meV_per_atom": 79, "magnetic_order": "ferromagnetic"}, "notes_on_the_results": {"notes": ["A run for this analysis departs from the ground state's: a moment differs by 0.42 μB. So one of the two isn't converged, or they are in different states. For that reason its figures, which follow, don't count as the crystal's values.", "Bader charges, in e, as each element's mean: Ba +0.73, La +0.01 and Mg −0.75.", "Where an element's atoms differ, their charges by site are: La1 +0.24 and La2 −0.22.", "The atoms' regions have mean volumes, in Å³, of: Ba 38.6, La 42.9 and Mg 36.9."]}, "run_times": {"this_property": ["Our DFT code, r²SCAN single point with Bader charges, 2 runs (4 atoms, 1,296 k-points, spin-polarised): 3.7 to 5.0 min each on 4 vCPUs (Intel Xeon)."]}}